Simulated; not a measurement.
{"formula": "CsMn2V2O7Cl", "space_group": "Pma2", "property": "spontaneous polarisation and its reversal", "method": {"name": "r²SCAN+U (U = 1.7 eV on Mn and 1 eV on V), by the Berry phase along a path from a relaxed non-polar structure, at 0 K", "program": "The DFT code, with our own scripts for that structure, the path, the branch and the barrier", "known_error": "In our tests on 22 ferroelectric phases, the polarisation at 0 K was typically 28% from the one measured at finite temperature and usually too high, by half or more in all five with barriers under 5 meV per atom. At worst it was 6.6 times the measured one in SrBi₂Ta₂O₉ and 3.5 times in Sn₂P₂S₆, or 1.9 and 2.3 times other published values, which we took up only after seeing those misses. No measurement tests the barrier or the field."}, "notes": ["The reference was relaxed with its symmetry held, and is given with its own axes, origin and order of sites.", "The search went on to far references, which take a large shear, or a shift of over 1.2 Å for some atom or 0.56 Å as a root mean square.", "References were sought only in the cell of the crystal's magnetic order. An antipolar order that needs a larger cell wasn't tried, and could lie far lower, even below the crystal.", "The remaining notes are on the crystal's structure and ground state.", "In our tests on oxides of divalent Mn or Ni, the gap in r²SCAN with a U was mostly too narrow, by up to 1.8 eV.", "r²SCAN+U can choose the wrong magnetic order, or give one to a crystal that really has none."], "caution": "Some of these results are doubtful; see the notes after them.", "values": {"spontaneous_polarisation_μC_per_cm2": null, "switching_barrier_upper_bound_meV_per_atom": 130, "polar_well_depth_upper_bound_meV_per_atom": null, "ideal_switching_field_upper_bound_MV_per_cm": null, "polarisation_by_this_route_μC_per_cm2": 0, "reference_band_gap_eV": 2.21, "reference_energy_above_the_crystal_meV_per_atom": 20.5, "reference_structure": {"space_group": "Cmcm", "cell": {"a": 7.334, "b": 7.946, "c": 14.749}, "sites": [["Cs", "4c", 0, 0.0252, 0.25], ["Mn", "8d", 0.25, 0.25, 0], ["V", "8f", 0, 0.4752, 0.637], ["O", "4c", 0, 0.4405, 0.25], ["O", "8f", 0, 0.3617, 0.0608], ["O", "16h", 0.1844, 0.3521, 0.6231], ["Cl", "4a", 0, 0, 0]]}}, "structure": {"cell": {"a": 14.924, "b": 5.546, "c": 5.311}, "sites": [["Cs", "2c", 0.25, 0.0393, 0], ["Mn", "2a", 0, 0, 0.4132], ["Mn", "2b", 0, 0.5, 0.0308], ["V", "4d", 0.1366, 0.5178, 0.5061], ["O", "2c", 0.25, 0.4246, 0.4539], ["O", "4d", 0.0688, 0.3259, 0.3379], ["O", "4d", 0.1139, 0.5027, 0.815], ["O", "4d", 0.1203, 0.8006, 0.4036], ["Cl", "2a", 0, 0, 0.8958]], "relaxed_in": "r²SCAN+U (U = 1.7 eV on Mn and 1 eV on V)", "starting_structure": "a calculated one from the Materials Project"}, "ground_state": {"method": "r²SCAN+U", "program": "dft", "energy_above_hull_meV_per_atom": 3, "magnetic_order": "antiferromagnetic"}, "notes_on_the_results": {"notes": ["The polarisation is given as this route's and not as the crystal's, since the route carries so little charge for its barrier that a field is unlikely to drive it.", "The polarisation by this route is under 0.3 μC/cm², which the calculation doesn't resolve, and is given as 0. The polarisation by this route is the change from the reference, a non-polar structure halfway to the reversed crystal, on the one branch that the Berry phase follows over 11 points of a path from there to the crystal, which are interpolated and not relaxed. It is the charge that this route carries, and one that moves other atoms, or turns whole molecules, can give another size or the opposite sign.", "The path has a hump, 41% of the way from the crystal to the reference. It may be far smaller or absent on a better path, and another route could be easier. Without the hump, the barrier would be the reference's own height.", "No switching field is given, since the polarisation is under 1 μC/cm².", "The path has a gap at every point that was calculated.", "Another reference, in space group Pmmm, lies 350 meV per atom above the crystal. Its unrelaxed path's barrier is 350 meV per atom. By that route the polarisation would be 77.3 μC/cm² along +c, since other atoms end in other places, and so more or less charge is carried across the crystal.", "Another reference, in space group Cmcm, lies 20.5 meV per atom above the crystal. It gives no polarisation, since the electrons' state and its Berry phase couldn't be followed smoothly to it.", "The lowest reference did relax, but we give no depth for the polar well where a calculation on its route failed or is in doubt.", "A far one, in space group P2/m, lies 375 meV per atom above the crystal. It gives no polarisation, since its moments aren't the crystal's.", "Of five far references that were found, DFT was given only the nearest two."]}, "run_times": {"this_property": ["r²SCAN+U relaxation, 12 runs (52 atoms, spin-polarised): from 28 s (12 k-points, 2 steps) to 5.2 min (16 k-points, 18 steps) on 16 vCPUs (AMD EPYC), summing to 19 min.", "r²SCAN+U single point, 4 runs (spin-polarised): from 31 s (26 atoms, 108 k-points) to 65 s (52 atoms, 60 k-points) on 16 vCPUs (AMD EPYC), summing to 3.2 min.", "r²SCAN+U single point with band energies, 9 runs (spin-polarised): from 50 s (26 atoms, 108 k-points, bands at 53 k-points) to 3.3 min (52 atoms, 60 k-points, bands at 96 k-points) on 16 vCPUs (AMD EPYC), summing to 15 min.", "r²SCAN+U single point with Berry-phase polarisation, 40 runs (52 atoms, 32 k-points, spin-polarised): 44 to 86 s each on 16 vCPUs, summing to 38 min.", "The learned potential PET-OMat, screening of polarisation-switching paths (52 atoms, 5 paths): 2.7 min on 4 vCPUs (AMD EPYC).", "Together these used 20 vCPU-hours."]}}